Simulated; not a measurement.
{"formula": "VMnGa2", "space_group": "P4/mmm", "property": "magnetic ground state among collinear orders", "method": {"name": "r²SCAN", "program": "dft", "known_error": "On metals of V to Ni other than oxides and halides in our tests, it told rightly whether a magnet has a net moment or is an antiferromagnet in 82 of 96, made strong magnets' net moments 14% too large on average, and gave moments to 13 of 22 that have no magnetic order. Its competing phases and elements may have used any of our builds. Put on one zero, their energies agreed within 0.13 meV per atom in nine of ten, but about one magnetic run in fifty ended in another state."}, "notes": ["The moments are spins alone, and a site's is that within a sphere whose radius is about 0.4 of its atom's shortest bond.", "Plain r²SCAN's moments in the antiferromagnetic metals that we tested were about right where the measured ones are large, but 1 to 2 μB too high where those are about 2 μB or less. Plain r²SCAN also gives moments, small or large, to many metals that have no magnetic order."], "caution": "Some of these results are doubtful; see the notes after them.", "values": {"magnetic_order": "antiferromagnetic", "kind_of_order_is_decided_in_this_method": true, "net_moment_μB_per_formula_unit": 0.0, "site_moments_μB": {"Mn": [3.37, -3.37], "Ga": [0.06, -0.06]}, "list_of_orders": [{"order": "the ground state's order (spins opposed in none of the Mn–Mn pairs at 2.68 Å and all at 7.72 Å)", "energy_meV_per_magnetic_atom": -14.3}, {"order": "spins opposed in none of the Mn–Mn pairs at 2.68 Å and half at 7.72 Å", "energy_meV_per_magnetic_atom": -7.4}, {"order": "parallel spins", "energy_meV_per_magnetic_atom": 0}, {"order": "spins opposed in 1/4 of the Mn–Mn pairs at 2.68 Å and none at 7.72 Å", "energy_meV_per_magnetic_atom": 73}, {"order": "spins opposed in all of the Mn–Mn pairs at 2.68 Å and none at 7.72 Å", "energy_meV_per_magnetic_atom": 246}]}, "structure": {"cell": {"a": 2.678, "c": 7.718}, "sites": [["V", "1a", 0, 0, 0], ["Mn", "1b", 0, 0, 0.5], ["Ga", "2h", 0.5, 0.5, 0.2511]], "relaxed_in": "r²SCAN", "starting_structure": "a calculated one from the Alexandria database"}, "ground_state": {"method": "r²SCAN", "program": "dft", "energy_above_hull_meV_per_atom": 54}, "notes_on_the_results": {"notes": ["By their coarse meshes of k-points, the list's energies can be several meV off.", "Spins are parallel out to 7.58 Å, and opposed in all of the Mn–Mn pairs at 7.72 Å and in none at 8.04 Å. The spins form alternating (001) layers, 7.7 Å apart.", "This is the lowest state found from ten collinear starts. The list's distances and energies, per Mn, are from rougher runs with fewer k-points, on the structure relaxed from parallel spins. With the two compared states relaxed and with the full k-points, this state lies 10.0 meV per Mn below parallel spins. The list leaves out further states, from +133 up."]}}